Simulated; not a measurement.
{"step": "H2O* → OH* + H*", "covered_by": "(MeCp)*, 3 in the cell, or 1.7 a nm²", "abbreviations": {"MeCp": "methylcyclopentadienyl, C6H7"}, "face": "Rh(211)", "about": "Part of a network of reactions for the thermal atomic layer deposition of Rh on itself. The slab was cut from the crystal at rev-vdW-DF2's lattice (a = 3.811 Å), and is 8.4 Å thick, with its lowest 50% of atoms held. It has (111) terraces three atoms wide, between (100) steps. In rev-vdW-DF2's tests of this slab with Cl, CO and an adatom, a finer k-mesh than the energies' moved an energy of adsorption by up to 0.02 eV (1.3%), a wider cell (where the site was the same) by 0.006 eV (0.4%), and more held layers by 0.03 eV (1.7%), where the percentages are of those energies' mean size. The clean slab has no moment in rev-vdW-DF2, but r²SCAN+rVV10 has a magnetic state that is 2 meV an atom lower, which isn't used.", "method": "Plane-wave PAW DFT in our DFT code. rev-vdW-DF2 made the structures and vibrations, from starts that learned potentials proposed, and r²SCAN+rVV10, optB88-vdW and RPBE are single points on those structures. optB88-vdW is close kin to rev-vdW-DF2, so their agreement shows little. RPBE has no dispersion, so it binds large fragments too weakly, to the slab and to each other. A star marks what is adsorbed. Energies are electronic, with no zero-point energy unless they say so. PET-MAD ran with D3 dispersion. The slab is Rh120, with its lowest 60 atoms held, in a cell of 1.78 nm² by 25 Å, with a dipole correction. Its k-mesh is 2×2 shifted for structures and 2×2 shifted for energies, which are extrapolated from a Gaussian smearing of 0.2 eV. Each energy had a search for lower electronic states. rev-vdW-DF2's also tested for a magnet, and the other methods have spin only where it found one. In a bond or a structure the slab's atoms are marked (s) and the layer's (l), and z is from the slab's highest atom under the layer alone. Atoms count as bonded within 1.22 times the sum of their covalent radii plus 0.1 Å, and hollows of different stacking aren't told apart. Wavenumbers are with the slab held still, so by the reduced mass the stretch of a bond to one of its atoms is too low, by up to about half where that atom is much the lighter. The layer is held still too, so the stretch of a heavy atom's bond to one of its light atoms can be several times too low. The layer's copies are spectators, and whatever the equation names is added to them. Every structure has that same count, which stay whole on the slab but are arranged anew, and its energy is taken against the layer alone, as its own search arranged it, which needn't be the lowest way. What is added can squeeze the spectators into the rest of a small cell, which can cost more than on a wide face at this coverage. Only a metal atom that is added, bare or in a complex, may bond to spectators, and not if one of its ligands is their like. Any other bond to one counts as another species, and so as another step. Whether such a layer would form, or last at a process's temperature, isn't tested here. Each reactant and product is at its lowest found, in a cell of its own with the whole layer.", "the_layer_alone_in_rev-vdW-DF2": {"copies_by_their_bonds": {"C to 1 Rh (×5)": 3}}, "search": "The learned potential PET-MAD began 18 scans and 40 guesses with the bonds half made, tried tops in 64 further arrangements of the spectators, and refined the lowest. DFT tried 3 of its lowest paths, and a lower one may exist. Moves between sites, of the spectators too, are taken to be faster than the step.", "known_errors": ["Against 15 barriers of small molecules on Ru, Rh, Ir and NiAl, derived from measurements (three are those of functionals that match molecular beams, one of them RPBE), the mean absolute error was 0.41 eV (46% of the mean size) in rev-vdW-DF2, 0.50 (55%) in r²SCAN+rVV10, 0.35 (39%) in optB88-vdW and 0.16 (18%) in RPBE. On average rev-vdW-DF2 put the 7 from the gas 0.56 eV (77%) too low, the 5 splittings on the surface 0.29 eV (31%) too low and the 3 recombinations 0.28 eV (22%) too high. In rev-vdW-DF2, 29 differences between them of over 0.2 eV (0.87 on average) were 58% off, and 86% had the right sign. So rev-vdW-DF2 missed our pass mark (0.2 eV and 25%, with differences under 50% off and 85% right in sign). RPBE met it. Trends between faces are barely tested. No measured case had a halogen, a precursor or a large ligand, or was on Mo or a silicide.", "That check is of clean faces. Among spectators only two values were checked, water's binding among O on Ru and CO's barrier to burning among O on Rh (with 0.44 of a layer, against the measured 0.5), and the mean absolute error was 0.18 eV (20% of the mean size) in rev-vdW-DF2, 0.33 (37%) in r²SCAN+rVV10, 0.18 (21%) in optB88-vdW and 0.27 (30%) in RPBE. These are too few for a pass.", "A lower arrangement may exist. A fragment that is no step's reactant has seldom had such a start.", "Of 161 random states and tops on covered faces, a search twice as long from another seed found one lower by over 0.1 eV for 29 (18%), by 1.12 eV at most, and only a higher one for 25. It found one for 1 of the 2 that had none.", "In 14 random cases with no spin in the narrower cells, VASP's r²SCAN+rVV10 gave the saddles' heights over their two ends within 0.008 eV of this program's on average (1.0% of their mean size), and 0.04 eV at worst."], "outcome": "The top is a saddle that was converged on DFT's forces, with a negative curvature along its mode. DFT relaxations from its two sides gave the structures before and after it. Those could stop at 0.05 eV/Å, so either may be a shelf and no true minimum.", "top_above_the_reactants_eV": {"covered": {"rev-vdW-DF2": 0.61, "r²SCAN+rVV10": 0.64, "optB88-vdW": 0.64, "RPBE": 0.81, "range": "0.20 eV, 30% of their mean size (0.03 eV without RPBE)"}, "clean": {"rev-vdW-DF2": 0.64, "r²SCAN+rVV10": 0.65, "optB88-vdW": 0.69, "RPBE": 0.86}}, "top_above_the_free_molecule_eV": {"covered": {"rev-vdW-DF2": 0.08, "r²SCAN+rVV10": -0.03, "optB88-vdW": 0.08, "RPBE": 0.75, "range": "0.78 eV, 332% of their mean size (0.11 eV without RPBE)", "signs": "too near zero to tell"}, "clean": {"rev-vdW-DF2": -0.01, "r²SCAN+rVV10": -0.15, "optB88-vdW": 0.04, "RPBE": 0.63}}, "top_above_the_products_eV": {"covered": {"rev-vdW-DF2": 1.31, "r²SCAN+rVV10": 1.44, "optB88-vdW": 1.33, "RPBE": 1.53, "range": "0.22 eV, 16% of their mean size (0.13 eV without RPBE)"}, "clean": {"rev-vdW-DF2": 1.13, "r²SCAN+rVV10": 1.23, "optB88-vdW": 1.18, "RPBE": 1.26}}, "reaction_energy_eV": {"covered": {"rev-vdW-DF2": -0.7, "r²SCAN+rVV10": -0.79, "optB88-vdW": -0.69, "RPBE": -0.72, "range": "0.10 eV, 14% of their mean size (0.10 eV without RPBE)", "signs": "agree"}, "clean": {"rev-vdW-DF2": -0.49, "r²SCAN+rVV10": -0.58, "optB88-vdW": -0.49, "RPBE": -0.4}}, "rise_of_the_top_from_the_clean_face_eV": {"rev-vdW-DF2": 0.09, "r²SCAN+rVV10": 0.12, "optB88-vdW": 0.04, "RPBE": 0.12, "range": "0.08 eV, of values near zero (0.08 eV without RPBE)", "signs": "agree"}, "rates": {"about": "By transition-state theory, at kT/h over the highest in free energy of the top and the two sides, with no tunnelling, diffusion or count of equivalent paths. Where two fragments meet, a constant is per site, and is to be multiplied by both coverages. The adsorbate's atoms vibrate harmonically on a rigid slab, with imaginary modes and those under 50 cm⁻¹ raised to that, which understates the entropy of what is loosely bound. They leave out the layer's own vibrations and the entropy of its arrangements.", "°C": [200, 300, 400], "forward": {"rev-vdW-DF2_zero_point_change_to_the_top_eV": -0.17, "rev-vdW-DF2_prefactor_over_the_top_at_300_°C_per_s": "2.2e+12", "log10_rate_constant_per_s": {"rev-vdW-DF2": [7.6, 8.5, 9.1], "r²SCAN+rVV10": [7.3, 8.2, 8.9], "optB88-vdW": [7.4, 8.3, 8.9], "RPBE": [5.5, 6.7, 7.6], "range": [2.1, 1.8, 1.5], "range_without_RPBE": [0.3, 0.3, 0.2]}}, "backward": {"rev-vdW-DF2_zero_point_change_to_the_top_eV": -0.07, "rev-vdW-DF2_prefactor_over_the_top_at_300_°C_per_s": "1.2e+13", "log10_rate_constant_per_s": {"rev-vdW-DF2": [-0.2, 2.2, 3.8], "r²SCAN+rVV10": [-1.6, 1.0, 2.9], "optB88-vdW": [-0.4, 2.0, 3.7], "RPBE": [-2.6, 0.2, 2.2], "range": [2.4, 2.0, 1.6], "range_without_RPBE": [1.4, 1.2, 0.9]}}, "from_the_gas": {"about": "Of an ideal gas that is trapped at every collision, and then either leaves or takes this step, on 15 sites a nm². It assumes a free way to where the path begins, which may be a ready hole in the layer, so the real chance may be orders of magnitude lower.", "collisions_per_site_and_s_at_10_Pa": [19000.0, 17000.0, 16000.0], "log10_chance_per_collision_if_the_way_in_is_free": {"rev-vdW-DF2": [-2.4, -2.4, -2.3], "r²SCAN+rVV10": [-1.3, -1.5, -1.6], "optB88-vdW": [-2.4, -2.4, -2.4], "RPBE": [-9.6, -8.3, -7.4], "range": [8.3, 6.8, 5.8], "range_without_RPBE": [1.1, 0.9, 0.8]}}}, "in_rev-vdW-DF2": {"apart": {"H2O*": "O to 1 Rh", "H*": "H to 2 Rh", "OH*": "O to 2 Rh"}, "along_the_path": {"before": {"eV_against_the_top_on_the_structures_mesh": -0.67, "parting_O1–H2_Å": 0.99, "bonded": "O to 1 Rh"}, "top": {"eV_against_the_top_on_the_structures_mesh": 0.0, "parting_O1–H2_Å": 1.54, "bonded": "O to 1 Rh; H to 1 Rh"}, "after": {"eV_against_the_top_on_the_structures_mesh": -1.05, "parting_O1–H2_Å": 3.48, "bonded": "O to 2 Rh; H to 3 Rh"}}, "at_the_top": {"bonds_to_the_slab_Å": {"O1–Rh(s)": [2.07], "H2–Rh(s)": [1.7]}, "own_bonds_Å": {"O1–H3": 0.98}, "bader_charge_e": -0.3, "bader_charges_e": {"O1": -0.98, "H2": 0.16, "H3": 0.52}, "work_function_eV": {"the_layer_alone": 4.05, "with_it": 4.08}, "wavenumbers_cm-1": "715i 85 189 358 405 703 793 1101 3588", "to_the_nearest_spectators_Å": ["O1–H(l) 2.83", "O1–H(l) 3.25", "H3–H(l) 3.56"], "structure_Å": "O1 0.00 0.00 1.49; H2 0.88 0.26 0.26; H3 0.37 -0.87 1.74; Rh(s) -1.35 -0.40 -0.02; Rh(s) 0.79 0.09 -1.43; H(l) -2.63 0.23 2.49; H(l) 1.22 3.01 1.60; H(l) 3.90 -1.15 2.08"}}, "notes": ["Some of the clean face's values are from a cell of another width."], "doubts": ["The barrier to getting through the layer from the gas has no estimate here, and may be what limits this step."], "notes_on_the_results": {"doubts": ["The top is taken against the reactant's rearranged layer too."]}, "run_times": ["a search for a fragment's layers with the learned potential PET-MAD (250 atoms): 10,582 s on 16 vCPUs (AMD EPYC).", "anneals by molecular dynamics, and relaxations with a learned potential, and not DFT (159 atoms): 96 s on one shared H100.", "relaxations with a learned potential, and not DFT (159 atoms): 2 s on one shared H100.", "rev-vdW-DF2 relaxation of a slab in our DFT code, 5 runs (159 atoms): 344 to 1,196 s each on 16 vCPUs (AMD EPYC, Intel Xeon).", "rev-vdW-DF2 single point on a slab in our DFT code, with a search for lower electronic states, 4 runs (159 to 162 atoms): 113 to 1,054 s each on 16 vCPUs (AMD EPYC, Intel Xeon).", "a search for a fragment's poses with the learned potential PET-MAD (123 atoms): 554 s on 16 vCPUs (Intel Xeon).", "a search for a step's saddles with the learned potential PET-MAD, 2 runs (123 to 162 atoms): 1,973 to 2,036 s each on 16 vCPUs (AMD EPYC, Intel Xeon).", "a search for a fragment's poses among spectators with the learned potential PET-MAD (162 atoms): 713 s on 16 vCPUs (AMD EPYC).", "rev-vdW-DF2 search for a saddle and its ends in our DFT code, with the learned potential PET-MAD choosing the steps (162 atoms): 2,623 s on 16 vCPUs (AMD EPYC).", "r²SCAN+rVV10 single point on a slab in our DFT code, with a search for lower electronic states, 2 runs (159 to 162 atoms): 291 to 660 s each on 16 vCPUs (AMD EPYC, Intel Xeon).", "optB88-vdW single point on a slab in our DFT code, with a search for lower electronic states, 2 runs (159 to 162 atoms): 98 to 123 s each on 16 vCPUs (AMD EPYC).", "RPBE single point on a slab in our DFT code, with a search for lower electronic states, 2 runs (159 to 162 atoms): 104 to 156 s each on 16 vCPUs (Intel Xeon).", "rev-vdW-DF2 force constants of an adsorbate by finite differences in our DFT code (162 atoms): 1,006 s on 16 vCPUs (Intel Xeon)."]}